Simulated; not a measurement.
{"material": "amorphous SiO₂/largely crystalline HfO₂ with an oxide layer of 50% La and 50% Sr", "family": "dipole layers between amorphous silica and largely crystalline hafnia", "design": {"dopant": "La", "codopant": "Sr", "share": 50}, "added_cations_1e14_per_cm2": {"La": 3.63, "Sr": 3.63}, "method": "Learned potentials made this structure. NEP89 quenched the two films, and PET-MAD relaxed them, and then, with every mass set to 25 u, melted the middle of the stack at 5000 K, held it at 3200 K for 4.5 ps, cooled it to 1400 K in 9 ps and then to 100 K, and relaxed it. r²SCAN at 500 eV (PAW, Γ point, dipole correction) then relaxed it for up to 12 steps, towards 0.12 eV/Å. Atoms tagged 0 stayed where the potentials put them, and those tagged 2 moved as one body. The undoped stacks' and crystalline oxides' values were calculated beforehand in the DFT code, with the same PAW files. A threshold shift is the vacuum step of a blank, which is the same stack with a layer of HfO₂, less this stack's.", "check_against_measurements": "This method missed its check: for six elements, differences between mean shifts were 0.32 V off, where 0.25 was allowed and predicting no change gives 0.44. That supports a large change's direction, and not its size. The other quantities are unchecked. Measured with Sr alone, in other stacks: the most negative of five caps of unknown dose (Kirsch et al., Applied Physics Letters, 2008), whose shifts were 0.25 to 0.6 V in size (Sivasubramani et al., VLSI Symposium 2007).", "limits": "There is no silicon channel, gate metal or fixed charge, and the layer was put at the interface by hand. The potentials have no explicit long-range electrostatics. PET-MAD's energies favour large dipoles more than r²SCAN's do, so it probably exaggerates differences between layers. The slab's free faces can set its gap. The melt's height is fixed by an assumed volume for each oxide, which the added thickness mostly repeats.", "note": "This is one small glass. Its step scatters from glass to glass by 0.6 to 1.2 V, depending on the layer, so only the mean of many is a prediction. A state's shares are as the DFT code divides it among the atoms, and another division would give other shares.", "zero_of_the_shifts": "The blank only adds HfO₂ to HfO₂, which should shift nothing, yet its vacuum step lies 0.26 ± 0.05 V from that of the stack with no layer, for an unknown cause. So the zero of these shifts is unsure by about that much, and those from the blank were mostly more negative than the measured ones.", "threshold_shift_of_all_cells_V": {"mean": -0.976, "standard_error": 0.083, "cells": 127, "mean_from_the_stack_with_no_layer": -0.716}, "r2SCAN": {"vacuum_step_hafnia_less_silica_eV": -0.299, "slab_gap_eV": 4.059, "highest_filled_state_shares": {"O": 0.95, "Si": 0.0, "Hf": 0.05, "Sr": 0.0, "La": 0.0}, "lowest_empty_state_shares": {"O": 0.52, "Si": 0.1, "Hf": 0.06, "Sr": 0.05, "La": 0.28}, "threshold_shift_V": -1.396, "largest_force_left_eV_per_angstrom": 0.058, "dopants": {"La": {"effective_coordination_number": 5.54, "oxygen_bond_angstrom": 2.448, "share_of_its_oxygens_on_Si": 0.43, "share_of_its_oxygens_on_Hf": 0.62}, "Sr": {"effective_coordination_number": 5.25, "oxygen_bond_angstrom": 2.505, "share_of_its_oxygens_on_Si": 0.73, "share_of_its_oxygens_on_Hf": 0.41}}, "Si_O_Si_bridges": 41, "oxygens_on_one_Si": 14, "O_O_bonds": 0}, "structure_from_the_learned_potentials": {"cell_angstrom": [10.5, 10.5, 29.0], "elements": "O O O O O Si Si O O O O O O O Si O O Si O O O Si Si Si Si O O Si O O O Si O Si O O O O O O O Si O O O Si O Si O O Si Si O O Si O Si O O Si Si O O O Si O Si O O Si O Si O O O O Hf Hf O Hf Hf O O O O O O O O Hf O O Hf Hf O Hf O Hf Hf O O O Hf O Hf Hf O Hf O Hf O O O O Hf O Hf Hf O Hf O Hf O Hf O O O O O O O O O O O O O O O Hf Hf Hf O O Sr O Sr La O O La O Sr O O O O La O La O Sr", "tags": "000100001100000111100001011101001111100100100110101111101101001110011110211212212211111222212122211111211222112122121222111211122212112221212112111111111111111111", "positions_angstrom": [[8.595, 2.858, 5.061], [7.49, 2.323, 7.372], [4.572, 2.184, 7.656], [10.087, 10.336, 16.336], [8.938, 7.068, 8.313], [7.246, 3.088, 5.962], [4.482, 1.883, 6.067], [7.182, 4.684, 6.245], [7.952, 4.648, 13.253], [4.582, 0.214, 9.645], [0.291, 10.341, 7.726], [3.583, 8.041, 5.609], [9.866, 8.601, 6.02], [5.073, 6.066, 6.174], [10.054, 2.414, 5.664], [9.92, 4.638, 11.506], [3.4, 6.33, 14.157], [4.083, 1.785, 9.171], [4.342, 2.836, 10.396], [5.875, 2.416, 5.383], [7.478, 7.368, 6.211], [3.532, 6.531, 6.214], [8.811, 2.454, 8.294], [6.39, 1.117, 14.511], [6.568, 6.095, 6.748], [9.115, 3.811, 9.162], [2.538, 1.17, 9.057], [3.773, 4.266, 11.142], [2.935, 6.519, 7.734], [3.425, 5.108, 9.802], [10.207, 0.818, 5.326], [3.209, 9.513, 6.197], [5.695, 7.539, 13.36], [2.358, 8.826, 11.819], [2.297, 1.846, 14.602], [0.786, 2.76, 10.34], [8.994, 1.152, 9.194], [2.65, 5.409, 5.4], [6.499, 6.269, 8.369], [7.838, 2.923, 11.3], [4.184, 0.282, 5.822], [2.167, 3.931, 5.941], [0.89, 5.353, 9.429], [8.343, 9.506, 7.838], [10.048, 2.59, 7.274], [7.683, 6.717, 9.402], [4.728, 5.288, 12.031], [9.527, 10.202, 8.736], [7.732, 5.611, 10.611], [0.786, 3.398, 5.237], [4.396, 6.676, 12.932], [3.26, 0.906, 15.514], [1.095, 8.181, 12.514], [2.293, 9.116, 10.182], [0.002, 4.095, 10.022], [2.064, 4.099, 7.575], [3.049, 10.104, 9.18], [4.802, 0.774, 14.761], [1.741, 9.798, 5.602], [8.273, 4.474, 11.671], [8.673, 8.107, 7.044], [3.147, 9.31, 7.799], [3.634, 7.753, 11.895], [7.423, 10.402, 14.795], [8.371, 9.106, 11.054], [3.262, 2.797, 5.536], [2.335, 5.307, 8.646], [7.356, 8.133, 10.17], [7.581, 0.09, 11.113], [7.992, 1.444, 12.003], [9.712, 9.383, 10.124], [0.245, 10.005, 6.136], [3.986, 2.72, 23.872], [4.929, 2.711, 20.29], [7.703, 5.437, 16.475], [1.545, 2.719, 23.933], [9.798, 0.895, 19.743], [2.694, 4.469, 23.507], [9.194, 7.968, 21.918], [10.141, 6.588, 16.612], [0.106, 6.218, 22.408], [9.235, 9.724, 23.868], [5.13, 6.175, 20.227], [3.077, 6.384, 18.516], [7.808, 7.546, 18.752], [5.122, 9.666, 20.174], [10.276, 4.906, 17.874], [9.234, 2.723, 23.871], [6.793, 2.721, 23.925], [2.693, 0.968, 23.506], [6.474, 0.971, 22.107], [10.28, 6.271, 20.308], [7.94, 4.47, 23.499], [4.008, 4.363, 19.714], [1.544, 9.717, 23.931], [0.107, 2.72, 22.402], [9.197, 0.977, 21.914], [1.245, 9.546, 17.366], [6.674, 9.302, 18.91], [8.314, 9.88, 19.857], [2.485, 3.272, 19.111], [10.213, 5.204, 15.071], [2.693, 7.967, 23.508], [5.212, 6.308, 16.247], [3.185, 6.429, 16.444], [5.356, 6.221, 22.398], [6.47, 4.471, 22.108], [7.941, 7.97, 23.5], [7.643, 4.822, 19.29], [8.51, 4.188, 15.142], [3.946, 0.971, 21.921], [0.98, 0.811, 18.436], [6.794, 6.221, 23.924], [3.987, 9.723, 23.878], [9.474, 8.096, 19.818], [3.945, 7.975, 21.921], [3.924, 7.851, 19.635], [7.943, 0.971, 23.498], [1.222, 0.97, 22.117], [0.109, 9.718, 22.401], [2.598, 4.635, 16.242], [9.473, 4.54, 19.695], [1.416, 7.446, 16.123], [5.356, 2.72, 22.399], [5.159, 4.378, 18.098], [2.556, 9.984, 15.861], [10.332, 2.769, 20.279], [1.22, 4.471, 22.121], [1.546, 6.218, 23.939], [3.989, 6.221, 23.875], [0.231, 9.638, 20.336], [6.794, 9.721, 23.926], [5.367, 7.868, 18.226], [10.462, 8.087, 18.08], [9.191, 4.476, 21.916], [3.942, 4.475, 21.918], [9.235, 6.22, 23.88], [9.515, 2.595, 15.772], [1.222, 7.965, 22.119], [8.479, 0.95, 16.504], [5.355, 9.722, 22.402], [6.411, 5.919, 18.156], [8.725, 1.679, 18.306], [6.472, 7.972, 22.109], [5.34, 9.741, 11.923], [2.737, 9.228, 18.741], [10.066, 9.408, 14.02], [3.359, 1.084, 19.505], [2.57, 3.879, 12.135], [8.977, 7.743, 15.517], [1.179, 3.021, 17.059], [3.512, 1.714, 16.915], [1.158, 5.817, 13.169], [6.913, 10.245, 17.265], [6.565, 1.432, 12.922], [2.819, 10.289, 12.364], [9.437, 1.242, 12.686], [6.797, 7.964, 15.349], [8.525, 8.558, 12.508], [1.424, 1.803, 12.277], [6.913, 2.386, 15.406], [4.772, 3.656, 15.87]]}, "structure_after_r2SCAN": {"cell_angstrom": [10.5, 10.5, 29.0], "elements": "O O O O O Si Si O O O O O O O Si O O Si O O O Si Si Si Si O O Si O O O Si O Si O O O O O O O Si O O O Si O Si O O Si Si O O Si O Si O O Si Si O O O Si O Si O O Si O Si O O O O Hf Hf O Hf Hf O O O O O O O O Hf O O Hf Hf O Hf O Hf Hf O O O Hf O Hf Hf O Hf O Hf O O O O Hf O Hf Hf O Hf O Hf O Hf O O O O O O O O O O O O O O O Hf Hf Hf O O Sr O Sr La O O La O Sr O O O O La O La O Sr", "tags": "000100001100000111100001011101001111100100100110101111101101001110011110211212212211111222212122211111211222112122121222111211122212112221212112111111111111111111", "positions_angstrom": [[8.595, 2.858, 5.061], [7.49, 2.323, 7.372], [4.572, 2.184, 7.656], [10.167, 10.247, 16.351], [8.938, 7.068, 8.313], [7.246, 3.088, 5.962], [4.482, 1.883, 6.067], [7.182, 4.684, 6.245], [7.984, 4.745, 13.199], [4.528, 0.207, 9.625], [0.291, 10.341, 7.726], [3.583, 8.041, 5.609], [9.866, 8.601, 6.02], [5.073, 6.066, 6.174], [10.054, 2.414, 5.664], [9.95, 4.625, 11.476], [3.576, 6.441, 13.918], [4.075, 1.776, 9.149], [4.391, 2.796, 10.38], [5.875, 2.416, 5.383], [7.478, 7.368, 6.211], [3.532, 6.531, 6.214], [8.811, 2.454, 8.294], [6.575, 0.949, 14.476], [6.568, 6.095, 6.748], [9.129, 3.82, 9.142], [2.524, 1.215, 8.976], [3.84, 4.244, 11.071], [2.935, 6.519, 7.734], [3.464, 5.042, 9.724], [10.207, 0.818, 5.326], [3.209, 9.513, 6.197], [5.77, 7.635, 12.87], [2.329, 8.852, 11.693], [2.501, 1.825, 14.456], [0.841, 2.79, 10.275], [8.998, 1.154, 9.192], [2.65, 5.409, 5.4], [6.499, 6.269, 8.369], [7.866, 2.926, 11.285], [4.184, 0.282, 5.822], [2.167, 3.931, 5.941], [0.9, 5.391, 9.429], [8.343, 9.506, 7.838], [10.048, 2.59, 7.274], [7.689, 6.721, 9.39], [4.838, 5.301, 11.839], [9.527, 10.202, 8.736], [7.765, 5.605, 10.573], [0.786, 3.398, 5.237], [4.465, 6.737, 12.62], [3.45, 0.842, 15.341], [1.087, 8.22, 12.425], [2.124, 9.206, 10.093], [0.025, 4.105, 9.992], [2.064, 4.099, 7.575], [2.985, 10.143, 9.143], [4.962, 0.619, 14.584], [1.741, 9.798, 5.602], [8.305, 4.48, 11.627], [8.673, 8.107, 7.044], [3.147, 9.31, 7.799], [3.577, 7.75, 11.625], [7.592, 10.226, 14.74], [8.387, 9.078, 11.042], [3.262, 2.797, 5.536], [2.335, 5.307, 8.646], [7.371, 8.125, 10.158], [7.62, 0.063, 11.08], [8.062, 1.427, 11.943], [9.722, 9.368, 10.11], [0.245, 10.005, 6.136], [4.277, 2.722, 23.566], [5.254, 2.736, 19.981], [8.015, 5.412, 16.211], [1.836, 2.721, 23.627], [10.078, 0.927, 19.48], [2.985, 4.471, 23.201], [9.485, 7.97, 21.612], [10.506, 6.525, 16.378], [0.396, 6.22, 22.102], [9.526, 9.726, 23.562], [5.44, 6.209, 19.924], [3.378, 6.38, 18.241], [8.057, 7.646, 18.34], [5.411, 9.655, 19.907], [10.572, 4.834, 17.608], [9.525, 2.725, 23.565], [7.084, 2.723, 23.62], [2.984, 0.97, 23.2], [6.765, 0.973, 21.801], [10.515, 6.266, 20.003], [8.231, 4.472, 23.194], [4.334, 4.39, 19.419], [1.835, 9.719, 23.625], [0.398, 2.722, 22.096], [9.488, 0.979, 21.609], [1.453, 9.535, 17.247], [6.881, 9.39, 18.565], [8.571, 9.928, 19.47], [2.821, 3.301, 18.808], [10.504, 5.032, 14.853], [2.984, 7.969, 23.202], [5.562, 6.317, 15.869], [3.526, 6.423, 16.16], [5.646, 6.223, 22.092], [6.761, 4.473, 21.803], [8.232, 7.972, 23.194], [7.938, 4.956, 18.997], [8.795, 4.101, 14.977], [4.237, 0.973, 21.615], [1.277, 0.852, 18.192], [7.085, 6.223, 23.618], [4.278, 9.725, 23.572], [9.672, 8.09, 19.514], [4.236, 7.977, 21.615], [4.201, 7.856, 19.355], [8.234, 0.973, 23.192], [1.513, 0.972, 21.811], [0.4, 9.72, 22.096], [2.932, 4.632, 15.971], [9.731, 4.518, 19.418], [1.733, 7.356, 15.858], [5.647, 2.722, 22.093], [5.473, 4.438, 17.794], [2.66, 9.965, 15.664], [10.675, 2.777, 20.014], [1.511, 4.473, 21.815], [1.837, 6.22, 23.633], [4.28, 6.223, 23.569], [0.466, 9.612, 20.003], [7.085, 9.723, 23.62], [5.585, 7.927, 17.894], [10.764, 7.971, 17.841], [9.482, 4.478, 21.61], [4.233, 4.476, 21.612], [9.526, 6.222, 23.574], [9.767, 2.466, 15.508], [1.513, 7.967, 21.813], [8.652, 1.007, 16.437], [5.646, 9.723, 22.097], [6.701, 6.008, 17.838], [9.051, 1.911, 18.118], [6.762, 7.974, 21.803], [5.291, 9.885, 11.91], [2.995, 9.246, 18.534], [10.232, 9.532, 13.959], [3.684, 1.105, 19.217], [2.651, 3.916, 12.088], [9.426, 7.614, 15.163], [1.468, 3.013, 16.824], [3.784, 1.658, 16.705], [1.298, 5.908, 13.05], [6.903, 10.73, 17.225], [6.695, 1.371, 12.898], [2.827, 10.294, 12.266], [9.529, 1.243, 12.57], [7.268, 7.548, 14.617], [8.578, 8.518, 12.499], [1.486, 1.86, 12.258], [7.133, 2.27, 15.279], [5.063, 3.588, 15.665]]}, "run_times": ["melt and quench of 2 cells with the learned potential PET-MAD, 64 runs (162 atoms): 2,197 to 5,242 s each on 4 vCPUs (AMD EPYC, Intel Xeon).", "r²SCAN relaxation, 128 runs (162 atoms): 117 to 1,333 s each on 16 vCPUs (AMD EPYC, Intel Xeon).", "HSE06 single point, 4 runs (162 atoms): 443 to 691 s each on 16 vCPUs (AMD EPYC)."]}